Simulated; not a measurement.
{"series": "CH3C(CH2)C(CH2)(CH3)O*, on the clean faces of conductors", "what_changes": "the face", "about": "These values are gathered from the members' own records, and the series may have further members that aren't given here. A pair of members is compared in the methods that have both. The methods disagree on it if two put it in opposite orders, each by more than any stated margin, and it's otherwise too close to tell if one is within that margin. Signs are counted likewise. A percentage is null where the mean size is within the margin. Agreement between methods doesn't show that they're right.", "quantities": [{"quantity": "the energy of 6 CH4(g) + H2O(g) → CH3C(CH2)C(CH2)(CH3)O* + 8 H2(g), in eV", "methods_and_checks": ["Plane-wave PAW DFT. rev-vdW-DF2 made the structures and vibrations, from starts that learned potentials proposed, and r²SCAN+rVV10, optB88-vdW and RPBE are single points on those structures. optB88-vdW is close kin to rev-vdW-DF2, so their agreement shows little, and RPBE has no dispersion, so it binds large fragments too weakly. A star marks what is adsorbed. Each fragment is alone in its cell on a clean face, where a film that grows is crowded and rough. Energies are electronic, with no zero-point energy unless they say so. Against 9 binding energies of H, O and small molecules on Ru, Rh and Ir, derived from measurements, the mean absolute error was 0.33 eV (29% of the mean size) in rev-vdW-DF2, 0.49 (43%) in r²SCAN+rVV10, 0.33 (29%) in optB88-vdW and 0.29 (25%) in RPBE. In rev-vdW-DF2, all of them were too strong. RPBE's error is mostly that of NH₃ and two alkanes, which it binds too weakly or not at all. In rev-vdW-DF2, 7 differences between them of over 0.2 eV (0.61 on average) were 25% off, and 100% had the right sign. So rev-vdW-DF2 missed our pass mark (0.2 eV and 25%, with differences under 50% off and 85% right in sign). Trends between faces are barely tested. No measured case had a halogen, a precursor or a large ligand, or was on Mo or a compound."], "members": [{"member": "Ru(0001)", "rev-vdW-DF2": 3.96, "r²SCAN+rVV10": 4.3, "optB88-vdW": 4.0, "RPBE": 6.81}, {"member": "Ru(10-11)", "rev-vdW-DF2": 3.5, "r²SCAN+rVV10": 3.82, "optB88-vdW": 3.52, "RPBE": 6.39}], "agreement": {"margin": 0.05, "all methods but RPBE": {"on_each_member's_sign": {"agree": 2, "disagree": 0}, "on_each_pair's_order": {"agree": 1, "disagree": 0}}, "all methods": {"on_each_member's_sign": {"agree": 2, "disagree": 0}, "on_each_pair's_order": {"agree": 1, "disagree": 0}}, "r²SCAN+rVV10 against rev-vdW-DF2": {"on_each_member's_sign": {"agree": 2, "disagree": 0}, "on_each_pair's_order": {"agree": 1, "disagree": 0}, "mean_difference": 0.33, "mean_absolute_difference_as_percent_of_the_mean_size": 8.8, "mean_absolute_difference_in_changes_between_members_as_percent_of_their_mean_size": 4.3}, "optB88-vdW against rev-vdW-DF2": {"on_each_member's_sign": {"agree": 2, "disagree": 0}, "on_each_pair's_order": {"agree": 1, "disagree": 0}, "mean_difference": 0.03, "mean_absolute_difference_as_percent_of_the_mean_size": 0.8, "mean_absolute_difference_in_changes_between_members_as_percent_of_their_mean_size": 4.3}, "RPBE against rev-vdW-DF2": {"on_each_member's_sign": {"agree": 2, "disagree": 0}, "on_each_pair's_order": {"agree": 1, "disagree": 0}, "mean_difference": 2.87, "mean_absolute_difference_as_percent_of_the_mean_size": 76.9, "mean_absolute_difference_in_changes_between_members_as_percent_of_their_mean_size": 8.7}}}]}